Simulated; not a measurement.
{"formula": "ScB3O6", "space_group": "C2", "property": "Seebeck coefficient against doping and temperature", "of": {"carriers": "electrons"}, "method": {"name": "Boltzmann equation at a constant relaxation time, on r²SCAN's bands with spin–orbit coupling", "program": "The DFT code and BoltzTraP2 26.3.1", "known_error": "In our only tests with gaps over 1 eV in r²SCAN, on three oxides and TiCoSb, whose gaps reach 2.2 eV, it fell short of all 14 measured coefficients, typically by a third."}, "notes": ["BoltzTraP2 interpolated the bands from 203 k-points that symmetry leaves distinct, and misses further points near the edges by about 1 meV.", "Each mass is that of one parabolic band with as many electrons and the same conductivity or Seebeck coefficient.", "While one sign of carrier conducts, the coefficient depends on how the relaxation time changes with energy, and not on its length. The second set of values has scattering in proportion to the density of states, which in doped crystals missed measurements by more, nearly always falling short, and sometimes had the wrong sign.", "The highest power factor is sought among the dopings of 10¹⁷ to 10²¹ per cm³ that give the coefficient the carriers' own sign, and leave the Fermi level within 0.5 eV of the gap.", "Doping only moves the Fermi level in the static crystal's bands, which is crude at 10²¹ per cm³. Phonon drag and polarons are left out, and whether the crystal can be so doped or so heated isn't calculated.", "The remaining notes are on the crystal's structure and ground state.", "The gap in r²SCAN is typically 20 to 30% too narrow, by our tests."], "caution": "Some of these results are doubtful; see the notes after them.", "structure": {"cell": {"a": 6.078, "b": 5.854, "c": 6.479, "beta": 94.95}, "sites": [["Sc", "2a", 0, 0, 0], ["B", "2b", 0, 0.8787, 0.5], ["B", "4c", 0.2181, 0.1877, 0.7052], ["O", "4c", 0.0531, 0.0212, 0.6874], ["O", "4c", 0.1869, 0.7414, 0.4657], ["O", "4c", 0.2458, 0.7659, 0.0943]], "relaxed_in": "r²SCAN", "starting_structure": "a calculated one, made by putting other elements into a structure from the Materials Project or the Crystallography Open Database and relaxing it with the learned potential PET-OMat"}, "values": {"net_doping_per_cm3": [1e+18, 1e+19, 1e+20, 1e+21], "seebeck_coefficient_microvolt_per_K": {"300 K": [-656, -458, -261, -79], "600 K": [-722, -523, -325, -133], "900 K": [-765, -566, -368, -175]}, "seebeck_coefficient_with_scattering_by_density_of_states_microvolt_per_K": {"300 K": [-628, -431, -239, -69], "600 K": [-698, -500, -302, -107], "900 K": [-734, -535, -337, -138]}, "seebeck_coefficient_by_axis_microvolt_per_K": {"best conducting": {"300 K": [-657, -459, -262, -79], "600 K": [-721, -522, -324, -131], "900 K": [-762, -564, -366, -172]}, "second": {"300 K": [-658, -460, -263, -81], "600 K": [-724, -526, -328, -136], "900 K": [-768, -570, -372, -179]}, "third": {"300 K": [-570, -372, -174, -10], "600 K": [-651, -453, -257, -103], "900 K": [-743, -545, -350, -193]}}, "conductivity_over_relaxation_time_1e18_per_ohm_m_s": {"300 K": [0.01, 0.1, 1.0, 9.2], "600 K": [0.0089, 0.089, 0.88, 8.0], "900 K": [0.007, 0.07, 0.7, 6.2]}, "conductivity_over_relaxation_time_by_axis_1e18_per_ohm_m_s": {"best conducting": {"300 K": [0.016, 0.16, 1.6, 15], "600 K": [0.014, 0.14, 1.4, 13], "900 K": [0.011, 0.11, 1.1, 9.8]}, "second": {"300 K": [0.014, 0.14, 1.4, 13], "600 K": [0.012, 0.12, 1.2, 11], "900 K": [0.0098, 0.098, 0.97, 8.6]}, "third": {"300 K": [0.00038, 0.0038, 0.032, 0.096], "600 K": [0.00017, 0.0017, 0.016, 0.088], "900 K": [0.00011, 0.0011, 0.01, 0.08]}}, "fermi_level_above_the_conduction_band_bottom_eV": {"300 K": [-0.14, -0.08, -0.01, 0.09], "600 K": [-0.32, -0.2, -0.08, 0.07], "900 K": [-0.54, -0.36, -0.18, 0.02]}, "conductivity_mass_in_electron_masses": {"300 K": [2.8, 2.8, 2.8, 3.1], "600 K": [3.2, 3.2, 3.2, 3.5], "900 K": [4.0, 4.0, 4.1, 4.6]}, "seebeck_mass_in_electron_masses": {"300 K": [3.5, 3.5, 3.5, 2.8], "600 K": [2.9, 2.9, 2.9, 2.6], "900 K": [2.7, 2.7, 2.7, 2.6]}, "highest_power_factor_over_relaxation_time_1e10_W_per_m_K2_s": {"300 K": 8.5, "600 K": 15, "900 K": 19}, "doping_at_that_power_factor_per_cm3": {"300 K": 3e+20, "600 K": 6e+20, "900 K": 9e+20}, "seebeck_coefficient_at_that_power_factor_microvolt_per_K": {"300 K": -169, "600 K": -176, "900 K": -185}, "gap_of_these_bands_eV": 4.8}, "ground_state": {"method": "r²SCAN", "program": "dft", "energy_above_hull_meV_per_atom": 42, "magnetic_order": "none"}, "notes_on_the_results": {"notes": ["The bands have a gap of 4.80 eV, against a gap of 4.80 eV without spin–orbit coupling.", "Within 0.3 eV of their bottom, the conduction bands have minima at Γ (one valley) and at the zone-boundary point k = (1, 0, −0.5) (one valley, 0.27 eV higher). Here k is in the reciprocal axes of the conventional cell. Valleys with a barrier of under 15 meV between them count as one.", "The values without an axis are for grains of all orientations side by side. In so low a symmetry the axes are the conductivity's principal ones, which are found anew at each doping and temperature. It can conduct under 5% as well along the third as it does at best, so the coefficient there is of little use."]}, "run_times": {"this_property": ["r²SCAN+SOC single point with band energies, 2 runs (10 atoms, 96 k-points): 16 s (bands at 95 k-points) and 21 s (bands at 148 k-points) on 16 vCPUs.", "BoltzTraP2, band interpolation and Boltzmann transport (10 atoms, 18 bands, 203 irreducible k-points): 7 s on 4 vCPUs (AMD EPYC).", "BoltzTraP2, band interpolation and search for valleys (10 atoms, 18 bands, 203 irreducible k-points): 2 s on 4 vCPUs (AMD EPYC).", "Together these used 10 vCPU-minutes."]}}